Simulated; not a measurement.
{"formula": "Ba2LuSbO6", "space_group": "Fm-3m", "property": "refractive index and optical absorption", "method": {"name": "r²SCAN by independent particles, moved to HSE06's gap, without excitons, local fields, phonons or spin–orbit coupling", "program": "dft", "known_error": "In our tests on 54 crystals with direct gaps over 1.2 eV, it missed the refractive index measured below the gap by 3% on average, while Abbe numbers were about a quarter too high, and absorption near the edge was often only half the measured."}, "notes": ["If p, d or f levels of Sb form a band edge, spin–orbit coupling mixes them, which can brighten a weak or forbidden transition, though not one that parity forbids.", "r²SCAN puts lutetium's filled 4f level too high, so it may form the valence top here or mix into it, where a real crystal's doesn't.", "The remaining notes are on the crystal's structure and ground state.", "The gap in r²SCAN is typically 20 to 30% too narrow, by our tests."], "caution": "The crystal's structure or ground state is in some doubt; see the notes after the results.", "structure": {"cell": {"a": 8.365}, "sites": [["Ba", "8c", 0.25, 0.25, 0.25], ["Lu", "4a", 0, 0, 0], ["Sb", "4b", 0.5, 0.5, 0.5], ["O", "24e", 0.2617, 0, 0]], "relaxed_in": "r²SCAN", "starting_structure": "a calculated one from the Materials Project"}, "values": {"refractive_index_at_long_wavelengths": 1.95, "electronic_permittivity": 3.8, "refractive_index_at_589_nm": 1.98, "abbe_number": 46, "onset_of_direct_absorption_at_1_per_μm_eV": 5.65, "onset_above_band_gap_eV": 0.24, "onset_of_direct_absorption_at_10_per_μm_eV": 6.5, "direct_absorption_at_589_nm_per_μm": 0, "efficiency_of_an_ideal_solar_cell_0.5_μm_thick_by_direct_absorption_percent": 0.0}, "ground_state": {"method": "r²SCAN", "program": "dft", "energy_above_hull_meV_per_atom": 0, "magnetic_order": "none"}, "notes_on_the_results": {"notes": ["Every transition is moved up by 1.01 eV, which makes the least direct gap 5.41 eV, as in HSE06. That is also its band gap.", "The transition across r²SCAN's least direct gap, at Γ, is forbidden or nearly so: its Kane energy 2|p|²/m is under 0.01 eV. The first transition at that point whose mean Kane energy is 1 eV or more lies 0.24 eV higher.", "Up to 12 eV, the mean ε₂, smoothed, has peaks of 5.4 at 8.2 eV and 5.1 at 10.2 eV.", "The onsets share the error of HSE06's gap. In our tests on crystals other than halides to which it gave 4 to 6 eV, HSE06 missed 14 measured band gaps by 0.4 eV on average, nearly always too narrow, and 28 edges of absorption by as much, either way.", "The remaining notes are on the crystal's structure and ground state.", "Learned potentials relaxed some other structures of this formula and put them higher, and DFT didn't calculate them, so one may still be lower."]}, "run_times": {"this_property": ["HSE06 single point with band energies (10 atoms, 4×4×4 k-mesh, bands at 1 k-point): 10 s on 16 vCPUs (AMD EPYC).", "r²SCAN single point with independent-particle optics, 2 runs (10 atoms, 5×5×5 k-mesh): 6 s (1 k-point for the optics, 34 empty bands) and 89 s (47 empty bands) on 4 vCPUs (AMD EPYC).", "Together these used 9.0 vCPU-minutes."]}}